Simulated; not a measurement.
{"material": "amorphous B₀.₉Al₀.₁O₁.₂₉N₀.₁₄ on GaN", "family": "amorphous insulators on GaN and silicon carbide", "design": {"channel": "GaN", "host": "B", "guest": "Al", "share": 0.1, "nitrogen": 0.1}, "what": "one periodic stack of amorphous B₀.₉Al₀.₁O₁.₂₉N₀.₁₄ and GaN(0001), with two interfaces", "formula": "Al6Ga120B53H18N129O84", "method": "Quenched from the melt with the learned potential PET-MAD, and partly relaxed in r²SCAN with the channel's inner planes held. The barriers use this stack's line-up, HSE06 edges for the channel, and dielectric-dependent PBE0 edges for the vibrating glass. The channel is two mirrored halves, whose backs are capped with hydrogen and face each other across a gap.", "check_against_measurements": {"summary": "Barriers for holes were compared with 18 photoemission values from three groups, mostly of simple oxides on GaN. A change of insulator within one group's values was 0.63 eV off, against 1.03 eV for predicting no change, but among the metal oxides alone it was hardly better than predicting no change. Barriers for electrons failed the same check (1.6 eV off, no better than no change), and oxynitrides, the interface's own dipole and the other properties are unchecked.", "properties": {"barrier for holes": {"bar": "missed, with an error in a change of 0.63 eV, where 0.5 was allowed and predicting no change gives 1.03", "least_change_taken_as_resolved": "0.65 eV"}}, "failed": {"barrier for electrons": "an error in a change of 1.63 eV, against a bar of 0.50 and 1.60 for predicting no change"}}, "known_limit": "Against 12 measured cases on GaN and SiC, ten of this method's conduction edges were within about 0.8 eV, as often high as low. MgO's was about 3 eV too low, and that of an oxide of Al and Ti 1.5 eV too high. So a change in the barrier for electrons between insulators was no better than predicting none.", "caveats": ["By our own rule, a cell is partly crystallised if its cations' strongest Bragg peak is over half a perfect crystal's. Glassy ones have 0.15 to 0.4 of it, and some lie between.", "The hybrid's gaps of these glasses can miss those of real films by about 2 eV either way. Silica's is 9.9 eV against a measured 8.9 (Afanas'ev and Stesmans, 2000), and MgO's barriers on GaN are 2.3 eV for holes and 0.1 for electrons, against a measured 1.2 and 2.8 (Supardan and colleagues, 2019)."], "quench_ps": 14.1, "partly_crystallised": false, "strongest_bragg_peak_of_the_cations": 0.193, "barriers_ev": {"electrons": 3.592, "holes": 2.194}, "r2scan_gap_at_one_k_point_ev": 0.358, "largest_force_left_ev_angstrom": 0.077, "structure_from_learned_potential": {"lattice_angstrom": [[9.567, 5.524, 0.0], [-9.567, 5.524, 0.0], [0.0, 0.0, 48.227]], "sites_fractional": [["Ga", 0.9989, 0.5001, 0.5823], ["Ga", 0.1597, 0.827, 0.5838], ["Ga", 0.9949, 0.9975, 0.5805], ["Ga", 0.1672, 0.3345, 0.574], ["Ga", 0.333, 0.6608, 0.5812], ["Ga", 0.3382, 0.1745, 0.5813], ["Ga", 0.5047, 0.5089, 0.5837], ["Ga", 0.6662, 0.8385, 0.5784], ["Ga", 0.5053, 0.0023, 0.5814], ["Ga", 0.6634, 0.3341, 0.581], ["Ga", 0.8328, 0.676, 0.5812], ["Ga", 0.8377, 0.1708, 0.5788], ["N", 0.1673, 0.6652, 0.5693], ["N", 0.3322, 0.9992, 0.5716], ["N", 0.1655, 0.1646, 0.569], ["N", 0.337, 0.4974, 0.5669], ["N", 0.4944, 0.8323, 0.5679], ["N", 0.5016, 0.3419, 0.5677], ["N", 0.6667, 0.6713, 0.5673], ["N", 0.8349, 0.0039, 0.5662], ["N", 0.6669, 0.169, 0.5678], ["N", 0.8316, 0.5054, 0.57], ["N", 0.0014, 0.8342, 0.5678], ["N", 0.0037, 0.3382, 0.566], ["Ga", 0.1666, 0.6663, 0.5285], ["Ga", 0.3327, 0.999, 0.5289], ["Ga", 0.1664, 0.1647, 0.5272], ["Ga", 0.3362, 0.5013, 0.5267], ["Ga", 0.4989, 0.8332, 0.5274], ["Ga", 0.5006, 0.3356, 0.5278], ["Ga", 0.6664, 0.6663, 0.5274], ["Ga", 0.8338, 0.0005, 0.5267], ["Ga", 0.6662, 0.167, 0.5275], ["Ga", 0.833, 0.5009, 0.5285], ["Ga", 0.0001, 0.8326, 0.5277], ["Ga", 0.9994, 0.3343, 0.5262], ["N", 0.0, 0.5, 0.5147], ["N", 0.1667, 0.8333, 0.5147], ["N", 0.0, 0.0, 0.5147], ["N", 0.1667, 0.3333, 0.5147], ["N", 0.3333, 0.6667, 0.5147], ["N", 0.3333, 0.1667, 0.5147], ["N", 0.5, 0.5, 0.5147], ["N", 0.6667, 0.8333, 0.5147], ["N", 0.5, 0.0, 0.5147], ["N", 0.6667, 0.3333, 0.5147], ["N", 0.8333, 0.6667, 0.5147], ["N", 0.8333, 0.1667, 0.5147], ["Ga", 0.0, 0.5, 0.4741], ["Ga", 0.1667, 0.8333, 0.4741], ["Ga", 0.0, 0.0, 0.4741], ["Ga", 0.1667, 0.3333, 0.4741], ["Ga", 0.3333, 0.6667, 0.4741], ["Ga", 0.3333, 0.1667, 0.4741], ["Ga", 0.5, 0.5, 0.4741], ["Ga", 0.6667, 0.8333, 0.4741], ["Ga", 0.5, 0.0, 0.4741], ["Ga", 0.6667, 0.3333, 0.4741], ["Ga", 0.8333, 0.6667, 0.4741], ["Ga", 0.8333, 0.1667, 0.4741], ["N", 0.1667, 0.6667, 0.4608], ["N", 0.3333, 1.0, 0.4608], ["N", 0.1667, 0.1667, 0.4608], ["N", 0.3333, 0.5, 0.4608], ["N", 0.5, 0.8333, 0.4608], ["N", 0.5, 0.3333, 0.4608], ["N", 0.6667, 0.6667, 0.4608], ["N", 0.8333, 1.0, 0.4608], ["N", 0.6667, 0.1667, 0.4608], ["N", 0.8333, 0.5, 0.4608], ["N", 0.0, 0.8333, 0.4608], ["N", 1.0, 0.3333, 0.4608], ["Ga", 0.1667, 0.6667, 0.4202], ["Ga", 0.3333, 1.0, 0.4202], ["Ga", 0.1667, 0.1667, 0.4202], ["Ga", 0.3333, 0.5, 0.4202], ["Ga", 0.5, 0.8333, 0.4202], ["Ga", 0.5, 0.3333, 0.4202], ["Ga", 0.6667, 0.6667, 0.4202], ["Ga", 0.8333, 1.0, 0.4202], ["Ga", 0.6667, 0.1667, 0.4202], ["Ga", 0.8333, 0.5, 0.4202], ["Ga", 0.0, 0.8333, 0.4202], ["Ga", 1.0, 0.3333, 0.4202], ["N", 0.0, 0.5, 0.407], ["N", 0.1667, 0.8333, 0.407], ["N", 0.0, 0.0, 0.407], ["N", 0.1667, 0.3333, 0.407], ["N", 0.3333, 0.6667, 0.407], ["N", 0.3333, 0.1667, 0.407], ["N", 0.5, 0.5, 0.407], ["N", 0.6667, 0.8333, 0.407], ["N", 0.5, 0.0, 0.407], ["N", 0.6667, 0.3333, 0.407], ["N", 0.8333, 0.6667, 0.407], ["N", 0.8333, 0.1667, 0.407], ["Ga", 0.0, 0.5, 0.3664], ["Ga", 0.1667, 0.8333, 0.3664], ["Ga", 0.0, 0.0, 0.3664], ["Ga", 0.1667, 0.3333, 0.3664], ["Ga", 0.3333, 0.6667, 0.3664], ["Ga", 0.3333, 0.1667, 0.3664], ["Ga", 0.5, 0.5, 0.3664], ["Ga", 0.6667, 0.8333, 0.3664], ["Ga", 0.5, 0.0, 0.3664], ["Ga", 0.6667, 0.3333, 0.3664], ["Ga", 0.8333, 0.6667, 0.3664], ["Ga", 0.8333, 0.1667, 0.3664], ["N", 0.1667, 0.6667, 0.3531], ["N", 0.3333, 1.0, 0.3531], ["N", 0.1667, 0.1667, 0.3531], ["N", 0.3333, 0.5, 0.3531], ["N", 0.5, 0.8333, 0.3531], ["N", 0.5, 0.3333, 0.3531], ["N", 0.6667, 0.6667, 0.3531], ["N", 0.8333, 1.0, 0.3531], ["N", 0.6667, 0.1667, 0.3531], ["N", 0.8333, 0.5, 0.3531], ["N", 0.0, 0.8333, 0.3531], ["N", 1.0, 0.3333, 0.3531], ["H", 0.3333, 1.0, 0.3319], ["H", 0.1667, 0.1667, 0.3319], ["H", 0.3333, 0.5, 0.3319], ["H", 0.5, 0.8333, 0.3319], ["H", 0.6667, 0.6667, 0.3319], ["H", 0.6667, 0.1667, 0.3319], ["H", 0.8333, 0.5, 0.3319], ["H", 0.0, 0.8333, 0.3319], ["H", 1.0, 0.3333, 0.3319], ["Ga", 0.9995, 0.4968, 0.9988], ["Ga", 0.1605, 0.8276, 0.0019], ["Ga", 0.9952, 0.9969, 0.9987], ["Ga", 0.1622, 0.3423, 0.9992], ["Ga", 0.3395, 0.6689, 0.0004], ["Ga", 0.3307, 0.1657, 0.006], ["Ga", 0.4922, 0.4979, 0.9982], ["Ga", 0.6606, 0.8272, 0.9962], ["Ga", 0.4891, 0.9918, 0.9969], ["Ga", 0.671, 0.3312, 0.9989], ["Ga", 0.8303, 0.6627, 0.0021], ["Ga", 0.8332, 0.163, 0.9991], ["N", 0.1699, 0.666, 0.0137], ["N", 0.3272, 0.9979, 0.0139], ["N", 0.1631, 0.1693, 0.0107], ["N", 0.3321, 0.4968, 0.0145], ["N", 0.5049, 0.8394, 0.0135], ["N", 0.5009, 0.333, 0.0116], ["N", 0.6592, 0.6593, 0.0124], ["N", 0.8295, 0.9947, 0.0129], ["N", 0.6607, 0.1606, 0.0116], ["N", 0.8332, 0.4982, 0.0136], ["N", 0.9975, 0.8319, 0.0146], ["N", 0.9944, 0.3305, 0.014], ["Ga", 0.1674, 0.6657, 0.0537], ["Ga", 0.3336, 0.9982, 0.0545], ["Ga", 0.1638, 0.167, 0.0536], ["Ga", 0.3336, 0.4999, 0.0539], ["Ga", 0.5019, 0.8348, 0.0532], ["Ga", 0.5027, 0.3359, 0.0536], ["Ga", 0.665, 0.6665, 0.0531], ["Ga", 0.8317, 0.9986, 0.0528], ["Ga", 0.6659, 0.165, 0.0525], ["Ga", 0.8343, 0.4998, 0.0537], ["Ga", 0.9998, 0.8335, 0.0543], ["Ga", 0.9988, 0.333, 0.0537], ["N", 0.0, 0.5, 0.0671], ["N", 0.1667, 0.8333, 0.0671], ["N", 0.0, 0.0, 0.0671], ["N", 0.1667, 0.3333, 0.0671], ["N", 0.3333, 0.6667, 0.0671], ["N", 0.3333, 0.1667, 0.0671], ["N", 0.5, 0.5, 0.0671], ["N", 0.6667, 0.8333, 0.0671], ["N", 0.5, 0.0, 0.0671], ["N", 0.6667, 0.3333, 0.0671], ["N", 0.8333, 0.6667, 0.0671], ["N", 0.8333, 0.1667, 0.0671], ["Ga", 0.0, 0.5, 0.1077], ["Ga", 0.1667, 0.8333, 0.1077], ["Ga", 0.0, 0.0, 0.1077], ["Ga", 0.1667, 0.3333, 0.1077], ["Ga", 0.3333, 0.6667, 0.1077], ["Ga", 0.3333, 0.1667, 0.1077], ["Ga", 0.5, 0.5, 0.1077], ["Ga", 0.6667, 0.8333, 0.1077], ["Ga", 0.5, 0.0, 0.1077], ["Ga", 0.6667, 0.3333, 0.1077], ["Ga", 0.8333, 0.6667, 0.1077], ["Ga", 0.8333, 0.1667, 0.1077], ["N", 0.1667, 0.6667, 0.121], ["N", 0.3333, 1.0, 0.121], ["N", 0.1667, 0.1667, 0.121], ["N", 0.3333, 0.5, 0.121], ["N", 0.5, 0.8333, 0.121], ["N", 0.5, 0.3333, 0.121], ["N", 0.6667, 0.6667, 0.121], ["N", 0.8333, 1.0, 0.121], ["N", 0.6667, 0.1667, 0.121], ["N", 0.8333, 0.5, 0.121], ["N", 0.0, 0.8333, 0.121], ["N", 1.0, 0.3333, 0.121], ["Ga", 0.1667, 0.6667, 0.1616], ["Ga", 0.3333, 1.0, 0.1616], ["Ga", 0.1667, 0.1667, 0.1616], ["Ga", 0.3333, 0.5, 0.1616], ["Ga", 0.5, 0.8333, 0.1616], ["Ga", 0.5, 0.3333, 0.1616], ["Ga", 0.6667, 0.6667, 0.1616], ["Ga", 0.8333, 1.0, 0.1616], ["Ga", 0.6667, 0.1667, 0.1616], ["Ga", 0.8333, 0.5, 0.1616], ["Ga", 0.0, 0.8333, 0.1616], ["Ga", 1.0, 0.3333, 0.1616], ["N", 0.0, 0.5, 0.1748], ["N", 0.1667, 0.8333, 0.1748], ["N", 0.0, 0.0, 0.1748], ["N", 0.1667, 0.3333, 0.1748], ["N", 0.3333, 0.6667, 0.1748], ["N", 0.3333, 0.1667, 0.1748], ["N", 0.5, 0.5, 0.1748], ["N", 0.6667, 0.8333, 0.1748], ["N", 0.5, 0.0, 0.1748], ["N", 0.6667, 0.3333, 0.1748], ["N", 0.8333, 0.6667, 0.1748], ["N", 0.8333, 0.1667, 0.1748], ["Ga", 0.0, 0.5, 0.2154], ["Ga", 0.1667, 0.8333, 0.2154], ["Ga", 0.0, 0.0, 0.2154], ["Ga", 0.1667, 0.3333, 0.2154], ["Ga", 0.3333, 0.6667, 0.2154], ["Ga", 0.3333, 0.1667, 0.2154], ["Ga", 0.5, 0.5, 0.2154], ["Ga", 0.6667, 0.8333, 0.2154], ["Ga", 0.5, 0.0, 0.2154], ["Ga", 0.6667, 0.3333, 0.2154], ["Ga", 0.8333, 0.6667, 0.2154], ["Ga", 0.8333, 0.1667, 0.2154], ["N", 0.1667, 0.6667, 0.2287], ["N", 0.3333, 1.0, 0.2287], ["N", 0.1667, 0.1667, 0.2287], ["N", 0.3333, 0.5, 0.2287], ["N", 0.5, 0.8333, 0.2287], ["N", 0.5, 0.3333, 0.2287], ["N", 0.6667, 0.6667, 0.2287], ["N", 0.8333, 1.0, 0.2287], ["N", 0.6667, 0.1667, 0.2287], ["N", 0.8333, 0.5, 0.2287], ["N", 0.0, 0.8333, 0.2287], ["N", 1.0, 0.3333, 0.2287], ["H", 0.3333, 1.0, 0.2498], ["H", 0.1667, 0.1667, 0.2498], ["H", 0.3333, 0.5, 0.2498], ["H", 0.5, 0.8333, 0.2498], ["H", 0.6667, 0.6667, 0.2498], ["H", 0.6667, 0.1667, 0.2498], ["H", 0.8333, 0.5, 0.2498], ["H", 0.0, 0.8333, 0.2498], ["H", 1.0, 0.3333, 0.2498], ["O", 0.8701, 0.4732, 0.8757], ["B", 0.8681, 0.8149, 0.7257], ["B", 0.2184, 0.4997, 0.7528], ["N", 0.7602, 0.4027, 0.6772], ["O", 0.3473, 0.343, 0.9179], ["O", 0.4302, 0.7336, 0.6973], ["B", 0.5252, 0.9778, 0.9434], ["B", 0.5688, 0.5425, 0.848], ["O", 0.1222, 0.2004, 0.879], ["O", 0.0389, 0.1101, 0.8023], ["O", 0.2635, 0.6254, 0.7674], ["O", 0.2497, 0.9847, 0.7207], ["O", 0.8862, 0.1651, 0.9624], ["B", 0.6413, 0.5653, 0.7277], ["B", 0.3, 0.8454, 0.8551], ["B", 0.9465, 0.3868, 0.8073], ["B", 0.6772, 0.8546, 0.7401], ["B", 0.4921, 0.2692, 0.6293], ["B", 0.3473, 0.3934, 0.7789], ["O", 0.7108, 0.3914, 0.9136], ["O", 0.8263, 0.8762, 0.6576], ["O", 0.5758, 0.9214, 0.8303], ["O", 0.2454, 0.7696, 0.7336], ["O", 0.4822, 0.5032, 0.7782], ["B", 0.0746, 0.7611, 0.6462], ["B", 0.25, 0.9294, 0.8986], ["O", 0.6998, 0.1546, 0.8133], ["B", 0.2422, 0.8798, 0.8056], ["B", 0.7466, 0.7776, 0.7814], ["O", 0.7936, 0.8851, 0.7252], ["O", 0.7811, 0.0634, 0.9178], ["O", 0.65, 0.4457, 0.7356], ["O", 0.2187, 0.6761, 0.6695], ["O", 0.1396, 0.0607, 0.7522], ["B", 0.9175, 0.195, 0.6981], ["O", 0.2384, 0.827, 0.7794], ["O", 0.1798, 0.4125, 0.9637], ["B", 0.9003, 0.999, 0.7988], ["O", 0.3221, 0.2687, 0.793], ["B", 0.5301, 0.6276, 0.8936], ["O", 0.2712, 0.0579, 0.904], ["B", 0.257, 0.0063, 0.66], ["B", 0.8412, 0.5472, 0.6656], ["O", 0.0559, 0.4346, 0.7462], ["B", 0.8191, 0.3106, 0.6796], ["B", 0.6524, 0.9623, 0.631], ["O", 0.0463, 0.2876, 0.7071], ["O", 0.7075, 0.007, 0.6565], ["B", 0.1918, 0.2485, 0.8556], ["O", 0.6545, 0.7962, 0.766], ["O", 0.4366, 0.8291, 0.6524], ["O", 0.3203, 0.2506, 0.8547], ["B", 0.8358, 0.4947, 0.9023], ["O", 0.5398, 0.5813, 0.7178], ["O", 0.9696, 0.9652, 0.6174], ["B", 0.1211, 0.4881, 0.9494], ["B", 0.813, 0.9877, 0.667], ["N", 0.7111, 0.5496, 0.6558], ["B", 0.4199, 0.5859, 0.6335], ["B", 0.6894, 0.0292, 0.8183], ["B", 0.5452, 0.9052, 0.8582], ["O", 0.5014, 0.1831, 0.8169], ["B", 0.4822, 0.8555, 0.7121], ["O", 0.2014, 0.5435, 0.9264], ["O", 0.2472, 0.8448, 0.9193], ["Al", 0.3502, 0.5515, 0.9433], ["B", 0.8274, 0.3932, 0.8533], ["O", 0.3333, 0.6062, 0.6167], ["N", 0.5314, 0.5622, 0.6229], ["O", 0.7094, 0.6586, 0.7955], ["O", 0.893, 0.3044, 0.6575], ["O", 0.9028, 0.0769, 0.6857], ["O", 0.7942, 0.0084, 0.8088], ["O", 0.2152, 0.9874, 0.8073], ["O", 0.5069, 0.2937, 0.941], ["O", 0.9808, 0.9465, 0.9617], ["B", 0.9593, 0.466, 0.758], ["O", 0.9912, 0.2945, 0.8002], ["B", 0.6264, 0.2109, 0.8263], ["O", 0.9612, 0.4435, 0.6177], ["O", 0.2251, 0.8828, 0.8713], ["N", 0.5796, 0.6139, 0.87], ["O", 0.2746, 0.823, 0.8272], ["O", 0.2683, 0.1252, 0.6712], ["B", 0.4354, 0.3633, 0.9395], ["O", 0.1542, 0.3026, 0.8335], ["O", 0.3566, 0.3618, 0.6864], ["O", 0.8631, 0.6945, 0.9629], ["B", 0.7788, 0.0841, 0.9462], ["N", 0.9872, 0.6331, 0.6635], ["O", 0.0413, 0.4955, 0.6973], ["O", 0.5503, 0.0035, 0.6214], ["O", 0.9236, 0.6173, 0.9139], ["O", 0.1494, 0.813, 0.9625], ["O", 0.7299, 0.8121, 0.9619], ["B", 0.6513, 0.3485, 0.9395], ["O", 0.6878, 0.3011, 0.848], ["B", 0.0914, 0.4265, 0.7147], ["O", 0.72, 0.3486, 0.9621], ["O", 0.3913, 0.5933, 0.6619], ["B", 0.8623, 0.8627, 0.6313], ["B", 0.304, 0.9001, 0.7213], ["B", 0.7937, 0.5417, 0.7373], ["Al", 0.4221, 0.2788, 0.8246], ["B", 0.0848, 0.5978, 0.6783], ["O", 0.8845, 0.8861, 0.7848], ["O", 0.0064, 0.8797, 0.7197], ["B", 0.658, 0.9996, 0.9035], ["O", 0.6165, 0.3048, 0.6181], ["O", 0.4276, 0.9423, 0.7074], ["O", 0.9262, 0.4116, 0.8336], ["N", 0.0218, 0.52, 0.9608], ["O", 0.5029, 0.2996, 0.6594], ["B", 0.8574, 0.8239, 0.9607], ["O", 0.7943, 0.7199, 0.6198], ["B", 0.365, 0.2613, 0.6745], ["O", 0.0916, 0.7543, 0.6185], ["O", 0.6574, 0.966, 0.8759], ["O", 0.4463, 0.4605, 0.9589], ["O", 0.4816, 0.6411, 0.9158], ["Al", 0.2632, 0.2012, 0.8962], ["B", 0.3601, 0.7126, 0.6703], ["O", 0.8591, 0.1917, 0.6156], ["B", 0.9036, 0.3151, 0.6294], ["O", 0.2446, 0.5, 0.7214], ["B", 0.6702, 0.6083, 0.6345], ["O", 0.9006, 0.5186, 0.7408], ["O", 0.42, 0.6871, 0.9672], ["O", 0.6456, 0.0192, 0.9587], ["N", 0.4082, 0.9529, 0.9593], ["Al", 0.1826, 0.0913, 0.786], ["O", 0.5861, 0.8943, 0.7307], ["O", 0.4102, 0.8357, 0.8663], ["B", 0.1293, 0.9751, 0.7316], ["O", 0.6797, 0.8811, 0.615], ["Al", 0.992, 0.6557, 0.947], ["O", 0.9279, 0.4556, 0.7854], ["B", 0.5797, 0.5446, 0.7987], ["B", 0.6445, 0.4071, 0.666], ["B", 0.4413, 0.9427, 0.6424], ["O", 0.5338, 0.9727, 0.9152], ["B", 0.0603, 0.2424, 0.8134], ["O", 0.1327, 0.8874, 0.6601], ["Al", 0.39, 0.529, 0.6986], ["B", 0.2503, 0.7392, 0.7613], ["N", 0.5473, 0.4696, 0.8246], ["O", 0.8085, 0.2254, 0.701], ["B", 0.2729, 0.8754, 0.9473], ["N", 0.7909, 0.6682, 0.7304], ["O", 0.3715, 0.0116, 0.6466], ["O", 0.2421, 0.397, 0.7662], ["O", 0.3654, 0.2217, 0.6182]]}, "structure_after_r2scan": {"lattice_angstrom": [[9.567, 5.524, 0.0], [-9.567, 5.524, 0.0], [0.0, 0.0, 48.227]], "sites_fractional": [["Ga", 0.9981, 0.4986, 0.5828], ["Ga", 0.1589, 0.8254, 0.5846], ["Ga", 0.9943, 0.9961, 0.5816], ["Ga", 0.1675, 0.3343, 0.5747], ["Ga", 0.3329, 0.6597, 0.5819], ["Ga", 0.3375, 0.1728, 0.5822], ["Ga", 0.5049, 0.5086, 0.5842], ["Ga", 0.6663, 0.8376, 0.5789], ["Ga", 0.5049, 0.0008, 0.5821], ["Ga", 0.6621, 0.332, 0.5818], ["Ga", 0.8327, 0.6746, 0.5818], ["Ga", 0.8374, 0.1697, 0.5792], ["N", 0.1669, 0.6641, 0.5697], ["N", 0.3322, 0.9979, 0.5719], ["N", 0.1652, 0.1636, 0.5695], ["N", 0.3374, 0.4971, 0.5672], ["N", 0.4944, 0.8316, 0.5682], ["N", 0.5006, 0.3403, 0.5681], ["N", 0.6672, 0.6709, 0.5676], ["N", 0.8351, 0.0031, 0.5665], ["N", 0.6661, 0.1675, 0.5681], ["N", 0.8305, 0.5035, 0.5702], ["N", 0.0012, 0.8331, 0.5682], ["N", 0.0034, 0.3371, 0.5663], ["Ga", 0.1667, 0.6664, 0.5289], ["Ga", 0.3328, 0.9987, 0.5292], ["Ga", 0.1663, 0.1645, 0.5277], ["Ga", 0.3361, 0.5012, 0.527], ["Ga", 0.4989, 0.8332, 0.5278], ["Ga", 0.5005, 0.3355, 0.5282], ["Ga", 0.6665, 0.6664, 0.5277], ["Ga", 0.8339, 0.0004, 0.5271], ["Ga", 0.666, 0.1668, 0.5278], ["Ga", 0.8327, 0.5007, 0.5288], ["Ga", 0.0001, 0.8326, 0.528], ["Ga", 0.9994, 0.3343, 0.5265], ["N", 0.0, 0.5, 0.5147], ["N", 0.1667, 0.8333, 0.5147], ["N", 0.0, 0.0, 0.5147], ["N", 0.1667, 0.3333, 0.5147], ["N", 0.3333, 0.6667, 0.5147], ["N", 0.3333, 0.1667, 0.5147], ["N", 0.5, 0.5, 0.5147], ["N", 0.6667, 0.8333, 0.5147], ["N", 0.5, 0.0, 0.5147], ["N", 0.6667, 0.3333, 0.5147], ["N", 0.8333, 0.6667, 0.5147], ["N", 0.8333, 0.1667, 0.5147], ["Ga", 0.0, 0.5, 0.4741], ["Ga", 0.1667, 0.8333, 0.4741], ["Ga", 0.0, 0.0, 0.4741], ["Ga", 0.1667, 0.3333, 0.4741], ["Ga", 0.3333, 0.6667, 0.4741], ["Ga", 0.3333, 0.1667, 0.4741], ["Ga", 0.5, 0.5, 0.4741], ["Ga", 0.6667, 0.8333, 0.4741], ["Ga", 0.5, 0.0, 0.4741], ["Ga", 0.6667, 0.3333, 0.4741], ["Ga", 0.8333, 0.6667, 0.4741], ["Ga", 0.8333, 0.1667, 0.4741], ["N", 0.1667, 0.6667, 0.4608], ["N", 0.3333, 1.0, 0.4608], ["N", 0.1667, 0.1667, 0.4608], ["N", 0.3333, 0.5, 0.4608], ["N", 0.5, 0.8333, 0.4608], ["N", 0.5, 0.3333, 0.4608], ["N", 0.6667, 0.6667, 0.4608], ["N", 0.8333, 1.0, 0.4608], ["N", 0.6667, 0.1667, 0.4608], ["N", 0.8333, 0.5, 0.4608], ["N", 0.0, 0.8333, 0.4608], ["N", 1.0, 0.3333, 0.4608], ["Ga", 0.1667, 0.6667, 0.4202], ["Ga", 0.3333, 1.0, 0.4202], ["Ga", 0.1667, 0.1667, 0.4202], ["Ga", 0.3333, 0.5, 0.4202], ["Ga", 0.5, 0.8333, 0.4202], ["Ga", 0.5, 0.3333, 0.4202], ["Ga", 0.6667, 0.6667, 0.4202], ["Ga", 0.8333, 1.0, 0.4202], ["Ga", 0.6667, 0.1667, 0.4202], ["Ga", 0.8333, 0.5, 0.4202], ["Ga", 0.0, 0.8333, 0.4202], ["Ga", 1.0, 0.3333, 0.4202], ["N", 0.0, 0.5, 0.407], ["N", 0.1667, 0.8333, 0.407], ["N", 0.0, 0.0, 0.407], ["N", 0.1667, 0.3333, 0.407], ["N", 0.3333, 0.6667, 0.407], ["N", 0.3333, 0.1667, 0.407], ["N", 0.5, 0.5, 0.407], ["N", 0.6667, 0.8333, 0.407], ["N", 0.5, 0.0, 0.407], ["N", 0.6667, 0.3333, 0.407], ["N", 0.8333, 0.6667, 0.407], ["N", 0.8333, 0.1667, 0.407], ["Ga", 0.0, 0.5, 0.3664], ["Ga", 0.1667, 0.8333, 0.3664], ["Ga", 0.0, 0.0, 0.3664], ["Ga", 0.1667, 0.3333, 0.3664], ["Ga", 0.3333, 0.6667, 0.3664], ["Ga", 0.3333, 0.1667, 0.3664], ["Ga", 0.5, 0.5, 0.3664], ["Ga", 0.6667, 0.8333, 0.3664], ["Ga", 0.5, 0.0, 0.3664], ["Ga", 0.6667, 0.3333, 0.3664], ["Ga", 0.8333, 0.6667, 0.3664], ["Ga", 0.8333, 0.1667, 0.3664], ["N", 0.1667, 0.6667, 0.3531], ["N", 0.3333, 1.0, 0.3531], ["N", 0.1667, 0.1667, 0.3531], ["N", 0.3333, 0.5, 0.3531], ["N", 0.5, 0.8333, 0.3531], ["N", 0.5, 0.3333, 0.3531], ["N", 0.6667, 0.6667, 0.3531], ["N", 0.8333, 1.0, 0.3531], ["N", 0.6667, 0.1667, 0.3531], ["N", 0.8333, 0.5, 0.3531], ["N", 0.0, 0.8333, 0.3531], ["N", 1.0, 0.3333, 0.3531], ["H", 0.3333, 1.0, 0.3319], ["H", 0.1667, 0.1667, 0.3319], ["H", 0.3333, 0.5, 0.3319], ["H", 0.5, 0.8333, 0.3319], ["H", 0.6667, 0.6667, 0.3319], ["H", 0.6667, 0.1667, 0.3319], ["H", 0.8333, 0.5, 0.3319], ["H", 0.0, 0.8333, 0.3319], ["H", 1.0, 0.3333, 0.3319], ["Ga", 0.0012, 0.4984, 0.9989], ["Ga", 0.1652, 0.8305, 0.0021], ["Ga", 0.9962, 0.9979, 0.9992], ["Ga", 0.1636, 0.3438, 0.9997], ["Ga", 0.344, 0.6699, 0.0013], ["Ga", 0.3315, 0.1671, 0.0063], ["Ga", 0.4944, 0.4986, 0.9987], ["Ga", 0.6576, 0.8243, 0.9952], ["Ga", 0.4936, 0.9955, 0.9981], ["Ga", 0.671, 0.3326, 0.999], ["Ga", 0.8329, 0.6644, 0.002], ["Ga", 0.8357, 0.1638, 0.0], ["N", 0.173, 0.6675, 0.0137], ["N", 0.33, 0.0002, 0.0141], ["N", 0.1638, 0.1704, 0.0111], ["N", 0.334, 0.4966, 0.015], ["N", 0.5072, 0.8419, 0.014], ["N", 0.5021, 0.3334, 0.0121], ["N", 0.6621, 0.6604, 0.0124], ["N", 0.8293, 0.9937, 0.0129], ["N", 0.6643, 0.164, 0.0119], ["N", 0.8343, 0.4991, 0.0134], ["N", 0.0009, 0.8331, 0.0146], ["N", 0.9967, 0.3332, 0.0144], ["Ga", 0.1677, 0.6659, 0.0537], ["Ga", 0.3336, 0.9983, 0.0546], ["Ga", 0.1637, 0.1672, 0.0536], ["Ga", 0.3337, 0.4998, 0.0542], ["Ga", 0.5025, 0.8352, 0.0534], ["Ga", 0.5028, 0.3361, 0.0538], ["Ga", 0.6654, 0.6669, 0.053], ["Ga", 0.8313, 0.9981, 0.0528], ["Ga", 0.6664, 0.1657, 0.0526], ["Ga", 0.8342, 0.5, 0.0536], ["Ga", 0.0001, 0.8336, 0.0543], ["Ga", 0.9992, 0.3335, 0.0539], ["N", 0.0, 0.5, 0.0671], ["N", 0.1667, 0.8333, 0.0671], ["N", 0.0, 0.0, 0.0671], ["N", 0.1667, 0.3333, 0.0671], ["N", 0.3333, 0.6667, 0.0671], ["N", 0.3333, 0.1667, 0.0671], ["N", 0.5, 0.5, 0.0671], ["N", 0.6667, 0.8333, 0.0671], ["N", 0.5, 0.0, 0.0671], ["N", 0.6667, 0.3333, 0.0671], ["N", 0.8333, 0.6667, 0.0671], ["N", 0.8333, 0.1667, 0.0671], ["Ga", 0.0, 0.5, 0.1077], ["Ga", 0.1667, 0.8333, 0.1077], ["Ga", 0.0, 0.0, 0.1077], ["Ga", 0.1667, 0.3333, 0.1077], ["Ga", 0.3333, 0.6667, 0.1077], ["Ga", 0.3333, 0.1667, 0.1077], ["Ga", 0.5, 0.5, 0.1077], ["Ga", 0.6667, 0.8333, 0.1077], ["Ga", 0.5, 0.0, 0.1077], ["Ga", 0.6667, 0.3333, 0.1077], ["Ga", 0.8333, 0.6667, 0.1077], ["Ga", 0.8333, 0.1667, 0.1077], ["N", 0.1667, 0.6667, 0.121], ["N", 0.3333, 1.0, 0.121], ["N", 0.1667, 0.1667, 0.121], ["N", 0.3333, 0.5, 0.121], ["N", 0.5, 0.8333, 0.121], ["N", 0.5, 0.3333, 0.121], ["N", 0.6667, 0.6667, 0.121], ["N", 0.8333, 1.0, 0.121], ["N", 0.6667, 0.1667, 0.121], ["N", 0.8333, 0.5, 0.121], ["N", 0.0, 0.8333, 0.121], ["N", 1.0, 0.3333, 0.121], ["Ga", 0.1667, 0.6667, 0.1616], ["Ga", 0.3333, 1.0, 0.1616], ["Ga", 0.1667, 0.1667, 0.1616], ["Ga", 0.3333, 0.5, 0.1616], ["Ga", 0.5, 0.8333, 0.1616], ["Ga", 0.5, 0.3333, 0.1616], ["Ga", 0.6667, 0.6667, 0.1616], ["Ga", 0.8333, 1.0, 0.1616], ["Ga", 0.6667, 0.1667, 0.1616], ["Ga", 0.8333, 0.5, 0.1616], ["Ga", 0.0, 0.8333, 0.1616], ["Ga", 1.0, 0.3333, 0.1616], ["N", 0.0, 0.5, 0.1748], ["N", 0.1667, 0.8333, 0.1748], ["N", 0.0, 0.0, 0.1748], ["N", 0.1667, 0.3333, 0.1748], ["N", 0.3333, 0.6667, 0.1748], ["N", 0.3333, 0.1667, 0.1748], ["N", 0.5, 0.5, 0.1748], ["N", 0.6667, 0.8333, 0.1748], ["N", 0.5, 0.0, 0.1748], ["N", 0.6667, 0.3333, 0.1748], ["N", 0.8333, 0.6667, 0.1748], ["N", 0.8333, 0.1667, 0.1748], ["Ga", 0.0, 0.5, 0.2154], ["Ga", 0.1667, 0.8333, 0.2154], ["Ga", 0.0, 0.0, 0.2154], ["Ga", 0.1667, 0.3333, 0.2154], ["Ga", 0.3333, 0.6667, 0.2154], ["Ga", 0.3333, 0.1667, 0.2154], ["Ga", 0.5, 0.5, 0.2154], ["Ga", 0.6667, 0.8333, 0.2154], ["Ga", 0.5, 0.0, 0.2154], ["Ga", 0.6667, 0.3333, 0.2154], ["Ga", 0.8333, 0.6667, 0.2154], ["Ga", 0.8333, 0.1667, 0.2154], ["N", 0.1667, 0.6667, 0.2287], ["N", 0.3333, 1.0, 0.2287], ["N", 0.1667, 0.1667, 0.2287], ["N", 0.3333, 0.5, 0.2287], ["N", 0.5, 0.8333, 0.2287], ["N", 0.5, 0.3333, 0.2287], ["N", 0.6667, 0.6667, 0.2287], ["N", 0.8333, 1.0, 0.2287], ["N", 0.6667, 0.1667, 0.2287], ["N", 0.8333, 0.5, 0.2287], ["N", 0.0, 0.8333, 0.2287], ["N", 1.0, 0.3333, 0.2287], ["H", 0.3333, 1.0, 0.2498], ["H", 0.1667, 0.1667, 0.2498], ["H", 0.3333, 0.5, 0.2498], ["H", 0.5, 0.8333, 0.2498], ["H", 0.6667, 0.6667, 0.2498], ["H", 0.6667, 0.1667, 0.2498], ["H", 0.8333, 0.5, 0.2498], ["H", 0.0, 0.8333, 0.2498], ["H", 1.0, 0.3333, 0.2498], ["O", 0.9127, 0.5095, 0.8748], ["B", 0.8727, 0.768, 0.73], ["B", 0.2073, 0.4812, 0.7541], ["N", 0.7607, 0.3972, 0.6772], ["O", 0.3293, 0.3359, 0.9209], ["O", 0.4239, 0.7225, 0.6984], ["B", 0.5467, 0.0023, 0.944], ["B", 0.5723, 0.5407, 0.8522], ["O", 0.0962, 0.2046, 0.8828], ["O", 0.0188, 0.1041, 0.8023], ["O", 0.2472, 0.6001, 0.7709], ["O", 0.2572, 0.9701, 0.7261], ["O", 0.902, 0.1762, 0.964], ["B", 0.6284, 0.5409, 0.7268], ["B", 0.3165, 0.873, 0.8566], ["B", 0.9588, 0.4041, 0.8062], ["B", 0.6907, 0.8332, 0.737], ["B", 0.4898, 0.2641, 0.6304], ["B", 0.3308, 0.373, 0.7808], ["O", 0.7696, 0.4125, 0.9145], ["O", 0.8226, 0.8676, 0.6583], ["O", 0.5994, 0.9478, 0.8308], ["O", 0.2714, 0.7653, 0.7381], ["O", 0.4643, 0.4843, 0.7807], ["B", 0.0753, 0.759, 0.6474], ["B", 0.2462, 0.9387, 0.9001], ["O", 0.7051, 0.186, 0.8163], ["B", 0.2327, 0.8679, 0.8078], ["B", 0.7211, 0.7683, 0.7837], ["O", 0.8149, 0.853, 0.7272], ["O", 0.8035, 0.0887, 0.9185], ["O", 0.611, 0.4056, 0.7303], ["O", 0.2176, 0.6711, 0.6698], ["O", 0.1248, 0.0333, 0.7548], ["B", 0.9134, 0.1861, 0.6983], ["O", 0.2176, 0.799, 0.7829], ["O", 0.1871, 0.4223, 0.9647], ["B", 0.8773, 0.0035, 0.7959], ["O", 0.3036, 0.252, 0.7966], ["B", 0.555, 0.6251, 0.8968], ["O", 0.2326, 0.0483, 0.9078], ["B", 0.26, 0.0026, 0.6623], ["B", 0.8409, 0.542, 0.6657], ["O", 0.0477, 0.4218, 0.746], ["B", 0.8192, 0.3049, 0.6795], ["B", 0.654, 0.9607, 0.6314], ["O", 0.0433, 0.2807, 0.7066], ["O", 0.7084, 0.0033, 0.6571], ["B", 0.1623, 0.2407, 0.8588], ["O", 0.6432, 0.776, 0.7629], ["O", 0.4385, 0.8251, 0.654], ["O", 0.2886, 0.2366, 0.8586], ["B", 0.8784, 0.5258, 0.9017], ["O", 0.5426, 0.5836, 0.7184], ["O", 0.9672, 0.9623, 0.6184], ["B", 0.1304, 0.4999, 0.9502], ["B", 0.8099, 0.9789, 0.6681], ["N", 0.7102, 0.5455, 0.6567], ["B", 0.4185, 0.5807, 0.6341], ["B", 0.6919, 0.0575, 0.8154], ["B", 0.5698, 0.9481, 0.8586], ["O", 0.4988, 0.1922, 0.8279], ["B", 0.497, 0.8502, 0.7116], ["O", 0.2183, 0.5629, 0.9285], ["O", 0.2731, 0.8654, 0.9193], ["Al", 0.3582, 0.5514, 0.9447], ["B", 0.859, 0.4334, 0.852], ["O", 0.3337, 0.6043, 0.6172], ["N", 0.5303, 0.5574, 0.6236], ["O", 0.6736, 0.6609, 0.8018], ["O", 0.8992, 0.3028, 0.658], ["O", 0.8952, 0.0622, 0.6881], ["O", 0.7784, 0.0387, 0.7975], ["O", 0.1999, 0.9717, 0.809], ["O", 0.5442, 0.3472, 0.9282], ["O", 0.9878, 0.9511, 0.9623], ["B", 0.9416, 0.4403, 0.757], ["O", 0.9918, 0.303, 0.7992], ["B", 0.6372, 0.2439, 0.8307], ["O", 0.9622, 0.4411, 0.6181], ["O", 0.2319, 0.9, 0.8723], ["N", 0.6202, 0.6147, 0.8746], ["O", 0.287, 0.8325, 0.8294], ["O", 0.272, 0.1197, 0.6746], ["B", 0.4444, 0.3736, 0.9372], ["O", 0.1255, 0.2879, 0.8357], ["O", 0.3594, 0.3587, 0.6882], ["O", 0.8749, 0.6997, 0.9632], ["B", 0.7973, 0.0995, 0.9469], ["N", 0.987, 0.63, 0.6643], ["O", 0.0416, 0.4943, 0.6985], ["O", 0.5486, 0.998, 0.6223], ["O", 0.9575, 0.6516, 0.9133], ["O", 0.167, 0.8235, 0.9625], ["O", 0.7375, 0.8122, 0.9619], ["B", 0.6756, 0.3712, 0.9361], ["O", 0.7161, 0.3567, 0.8474], ["B", 0.0886, 0.4189, 0.715], ["O", 0.6994, 0.3416, 0.9617], ["O", 0.3879, 0.5858, 0.6624], ["B", 0.8601, 0.8572, 0.6319], ["B", 0.3198, 0.8925, 0.7253], ["B", 0.756, 0.4811, 0.7354], ["Al", 0.3999, 0.2719, 0.8297], ["B", 0.0837, 0.593, 0.6787], ["O", 0.8567, 0.8772, 0.7886], ["O", 0.0136, 0.8206, 0.7287], ["B", 0.6831, 0.0401, 0.9037], ["O", 0.6139, 0.3003, 0.6188], ["O", 0.4432, 0.9394, 0.711], ["O", 0.9514, 0.4374, 0.8325], ["N", 0.0255, 0.5253, 0.961], ["O", 0.5027, 0.2958, 0.6603], ["B", 0.866, 0.8275, 0.9605], ["O", 0.7938, 0.7149, 0.6203], ["B", 0.3669, 0.2576, 0.6765], ["O", 0.0924, 0.7559, 0.6195], ["O", 0.6836, 0.0137, 0.8757], ["O", 0.4513, 0.4533, 0.96], ["O", 0.4929, 0.633, 0.9174], ["Al", 0.2344, 0.1964, 0.8991], ["B", 0.3579, 0.7052, 0.671], ["O", 0.8552, 0.188, 0.6161], ["B", 0.9046, 0.3125, 0.6298], ["O", 0.2409, 0.4894, 0.723], ["B", 0.6694, 0.6032, 0.6352], ["O", 0.8395, 0.4278, 0.7399], ["O", 0.439, 0.6835, 0.9697], ["O", 0.6632, 0.0271, 0.9592], ["N", 0.4261, 0.9673, 0.96], ["Al", 0.1625, 0.0746, 0.7885], ["O", 0.6208, 0.889, 0.7237], ["O", 0.4377, 0.8877, 0.868], ["B", 0.1292, 0.9423, 0.7369], ["O", 0.6802, 0.8785, 0.6155], ["Al", 0.0093, 0.67, 0.9473], ["O", 0.9365, 0.4692, 0.7843], ["B", 0.5504, 0.5374, 0.8031], ["B", 0.6449, 0.4024, 0.6665], ["B", 0.4424, 0.9381, 0.6439], ["O", 0.5614, 0.0181, 0.9158], ["B", 0.0465, 0.2387, 0.8133], ["O", 0.1354, 0.8838, 0.6619], ["Al", 0.3891, 0.5256, 0.6999], ["B", 0.2456, 0.7206, 0.7651], ["N", 0.5145, 0.4646, 0.8291], ["O", 0.8053, 0.2175, 0.7006], ["B", 0.292, 0.8897, 0.9474], ["N", 0.7784, 0.6218, 0.7332], ["O", 0.3762, 0.0087, 0.6496], ["O", 0.2261, 0.3738, 0.7672], ["O", 0.362, 0.2126, 0.6194]]}, "definitions": "The barrier for holes is the channel's valence edge less the insulator's, and that for electrons is the insulator's conduction edge less the channel's. By our own rule, the glass's valence edge passes over one filled level for every 20 anions, which in oxides usually puts it 0.2 to 0.7 eV under the highest, and with nitrogen can put it further. Its conduction edge passes over up to as many empty levels that are spread over fewer than ten atoms.", "run_times": ["r²SCAN and HSE06 on the channel's crystal (4 atoms): 11 s on 16 vCPUs (Intel Xeon).", "melt, quench and vibrations of the glass with PET-MAD, 6 runs (136 atoms): 2,323 to 4,282 s each on 4 vCPUs (AMD EPYC).", "r²SCAN relaxation of the glass in the DFT code, 6 runs (136 atoms): 368 to 772 s each on 16 vCPUs (Intel Xeon).", "levels of the glass in the DFT code, once with HSE06 and twice with dielectric-dependent PBE0, 6 runs (136 atoms): 414 to 582 s each on 16 vCPUs (Intel Xeon).", "melt and quench of the insulator on the channel with PET-MAD, 10 runs (320 atoms): 1,264 to 1,703 s each on 16 vCPUs (AMD EPYC, Intel Xeon).", "r²SCAN relaxation of the stack in the DFT code, 10 runs (410 atoms): 531 to 2,457 s each on 16 vCPUs (Intel Xeon)."]}